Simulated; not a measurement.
{"formula": "HfO2", "space_group": "P2_1/c", "property": "point defect", "of": {"defect": "Pb on Hf's site"}, "method": {"name": "DD-RSH-CAM supercell at one k-point, with the atoms relaxed from where r²SCAN left them after a search in PBEsol, and corrected for its size, with r²SCAN's changes of energy in a larger supercell of 144 atoms", "program": "VASP 6.6.1, with our DFT code for the band gap and the permittivities, and pydefect 0.10.1 for the correction", "known_error": "This sort of defect wasn't checked systematically, but donors' levels deeper than 0.1 eV were 0.4 eV from measured ones on average, and anion vacancies' 0.2 eV; those tests had no larger supercell and no relaxation in the hybrid. This method failed a later check on impurities of many sorts, though it would have passed without the cases in Ge. It missed 6 of 24 measured levels, and we allowed at most a fifth. With each missed one put at a band edge, it was off by 19% of the gap on average, and a guess of mid-gap by 28%. That leaves out 82 more, which it hadn't settled or hadn't been run for. Of the 17 in hosts other than Ge it missed 3, and was off by 14%, against that guess's 25%."}, "notes": ["Charges from +2 to −2 were calculated, in a supercell of 72 atoms whose images lie 9.5 Å apart. There, at one mean-value k-point, away from Γ, VASP relaxed 47 defect structures with PBEsol, and then, with r²SCAN, the best at each charge that the defect held. A relaxation stops, often at its first step in the second functional, once it is predicted to gain under 4 meV more in the first or 8 meV in the second, and that gain is counted. One that runs out of steps may have up to 50 meV left. The size correction (after Kumagai and Oba) uses a static permittivity of 15 to 20 by axis.", "Spin–orbit coupling is left out, and could move a level in the 6p shell of Pb by half an eV or more, though hardly one in its 6s shell.", "An electron that might trap itself beside it wasn't sought. This Pb has no valence electron left to give once the defect's charge is 0, so at +2 the further holes are on the host's atoms. Only the nearest neighbours are listed, so longer bonds may be left out.", "The remaining notes are on the crystal's structure and ground state.", "The gap in r²SCAN is typically 20 to 30% too narrow, by our tests."], "values": {"host_band_gap_eV": 6.87, "stable_charges": null, "transition_levels": [{"charges": "+2/0", "above_valence_band_eV": null, "below_conduction_band_eV": null}, {"charges": "0/-2", "above_valence_band_eV": 3.75, "below_conduction_band_eV": 3.12}]}, "structure": {"cell": {"a": 5.115, "b": 5.181, "c": 5.296, "beta": 99.48}, "sites": [["Hf", "4e", 0.2238, 0.0419, 0.2918], ["O", "4e", 0.0519, 0.7424, 0.5216], ["O", "4e", 0.4302, 0.1667, 0.6556]], "relaxed_in": "r²SCAN", "starting_structure": "a measured one from the Crystallography Open Database"}, "ground_state": {"method": "r²SCAN", "program": "our DFT code", "energy_above_hull_meV_per_atom": 0, "magnetic_order": "none"}, "notes_on_the_results": {"notes": ["VASP then relaxed the perfect cell and six of the defect's structures in DD-RSH-CAM, on the same lattice. The perfect cell's atoms moved by up to 0.05 Å, which gained 0.12 eV, and the defect's structures were given the same moves beforehand. The valence-band top is the perfect cell's highest level, moved by r²SCAN's step from its k-point to the true top. The gap of 6.87 eV is DD-RSH-CAM's by our DFT code on r²SCAN's structure, plus the 0.10 eV by which relaxing widened it at the cell's k-point. These values leave out spin–orbit coupling, which hardly changes the ground state's gap. DD-RSH-CAM's share of exact exchange falls from 100% at short range to 22% at long range, which is the inverse of the crystal's electronic permittivity, and is half way between at 0.3 Å. Where a band edge is made of d levels whose shell isn't full, DD-RSH-CAM's gap can be far too wide: by 1 to 3 eV in the monoxides from MnO to NiO (Liu et al., 2020, J. Phys.: Condens. Matter 32, 015502). In our tests it is 0.7 eV too wide in TiO₂, whose shell is empty, and in LiCoO₂, whose cobalt has no moment, it is 6.5 eV where HSE06 gives 4.2.", "The study in r²SCAN has these doubts. A hole traps itself beside it by 0.38 eV, and in the perfect crystal by 0.40 eV, so the defect hardly binds it, and the energy and levels at a charge of +1 aren't counted. Whether a charge more positive than 0 is stable isn't known, since that turns on an energy that this method can't give. The hybrid started only from its structures, so a level beside a charge of +1 isn't settled here either.", "With r²SCAN, VASP also relaxed the states that are stable or nearly so in a larger supercell, of 144 atoms whose images lie 12.4 Å apart, and corrected them likewise. That changed their energies by +0.12 eV at +2, +0.01 eV at +1, −0.01 eV at 0, −0.05 eV at −1 and −0.13 eV at −2. DD-RSH-CAM wasn't run in that cell, and its energies at those charges are given the same changes.", "As the Fermi level rises through the gap, the defect's charge seems to go from +2 to 0, then −2. (+2/0) isn't settled, and came out 1.10 eV above the valence-band top and 5.77 eV below the conduction-band bottom. It takes more than one electron at once, but there the charge +1 lies 0.03 eV higher, so near that a negative U isn't shown. (0/−2) lies 3.75 eV above the valence-band top and 3.12 eV below the conduction-band bottom. It takes more than one electron at once (negative U), and there the charge −1 lies 0.15 eV higher.", "Counting from the valence-band top, the study from r²SCAN's energies, in HSE06's gap of 5.7 eV, has (+2/+1) unsettled at 0.05 eV; (+1/0) at 0.38 eV; (0/−2) at 3.03 eV. That puts (+1/0) 5.31 eV and (0/−2) 2.66 eV below HSE06's conduction-band bottom. That study's energy at a charge of +1 isn't plain r²SCAN's, whose self-interaction tends to spread a carrier. The trapped hole's energy is taken from its orbital, as calculated in the same structure without that carrier. Not all of that study's levels are settled.", "At a charge of 0, it has 7 O at 2.10 to 2.36 Å, where Hf had 7 O at 2.04 to 2.26 Å. At a charge of −2, it has 7 O at 2.25 to 2.55 Å, where Hf had 7 O at 2.04 to 2.26 Å. At a charge of +2, it has 7 O at 2.08 to 2.45 Å, where Hf had 7 O at 2.04 to 2.26 Å, and one O atom has moved 1.1 Å off its site, and two O have formed a bond of 1.47 Å.", "The defect's own relaxation in DD-RSH-CAM gained 0.08 eV at +2, 0.11 eV at +1, 0.02 eV at 0, 0.02 eV at −1 and 0.03 eV at −2. With self-interaction taken out, the study in r²SCAN traps a hole 0.38 eV from the valence-band top, at a charge of +1. Methods can differ by half an eV or more on such a carrier, even on one structure.", "The following capture's numbers are only for information, and aren't settled, since one of its two states isn't counted as stable. At a charge of −2 the defect can capture a hole from the valence-band top, which frees 3.60 eV. The atoms then move, by 1.6 amu^½ Å in mass-weighted distance, and give 1.04 eV to phonons, so the emission peaks at 2.56 eV. Of that relaxation, 0.31 eV is the correction for the cell's size, mostly for the ions' polarisation beyond it. The motion and its forces are only those within the cell. By the forces that set off that motion, the phonons' mean energy is 67 meV, and so the Huang–Rhys factor is 15. That makes the band 0.62 eV wide at half its height in the cold, and 0.67 eV at 300 K. The two states' parabolas cross 1.6 eV up, which is the classical barrier to capture without light. Any error in DD-RSH-CAM's gap passes into these energies. This capture is at the level (−1/−2), 3.60 eV above the valence-band top and 3.27 eV below the conduction-band bottom. That isn't among the levels above, since the state at a charge of −1 misses being stable by 0.15 eV where it comes nearest. In that state, with one unpaired electron and 39% of the atoms' spin on one Pb, it has 7 O at 2.16 to 2.47 Å, where Hf had 7 O at 2.04 to 2.26 Å.", "This defect has no settled list of stable charges in HSE06 or DD-RSH-CAM, so the functionals aren't compared on those, or on whether it has donor or acceptor levels. The one level that can be compared is (0/−2): r²SCAN and DD-RSH-CAM put it 53% and 55% of the way up their gaps, and differ by 2% of the gap. Levels that aren't settled in HSE06 or DD-RSH-CAM are left out of this comparison, and the functionals may differ more on those. These results aren't independent: each hybrid starts from r²SCAN's structures and spins and tries no other charge, and r²SCAN takes HSE06's band edges.", "Across a series of dopants on Hf's site in this crystal, r²SCAN and HSE06 agree on the trend of the levels that both give as values. Among 7 dopants, 18 pairs of those levels have the same charges and lie at least 5% of the gap apart in some functional, and both put 18 of these pairs in the same order. That leaves out any level that one of them doesn't settle, on which they may agree less. On whether a dopant can turn positive, negative, both or neither anywhere in the gap, they agree for 7 of the 7 whose stable charges both give. DD-RSH-CAM has too few of those levels to be compared."]}, "run_times": {"this_property": ["Our DFT code, r²SCAN DFPT permittivity and Born charges with their ground state (12 atoms, 72 k-points, further k-points of its own for the field's response): 16 s on 4 vCPUs (AMD EPYC 9R45).", "Our DFT code, RPA@r²SCAN dielectric matrix at one q-point with its ground state (12 atoms, 4 k-points, 1,243 empty bands, 150 eV screening cutoff): 13 s on 16 vCPUs (AMD EPYC).", "Our DFT code, DD-RSH-CAM single point (12 atoms, 40 k-points): 39 s on 16 vCPUs (AMD EPYC).", "Our DFT code, DD-RSH-CAM's screened stand-in single point with band energies (12 atoms, 40 k-points, bands at 5 k-points): 72 s on 16 vCPUs (AMD EPYC).", "Our DFT code, r²SCAN single point (12 atoms, 72 k-points): 15 s on 4 vCPUs (Intel Xeon).", "Our DFT code, HSE06 single point with band energies (12 atoms, 40 k-points, bands at 5 k-points): 63 s on 16 vCPUs (Intel Xeon).", "Our DFT code, r²SCAN single point with band energies (12 atoms, 126 k-points, bands at 4 k-points): 15 s on 4 vCPUs (Intel Xeon).", "Our DFT code, r²SCAN DFPT Γ-point phonons, permittivity and Born charges with their ground state (12 atoms, 72 k-points, further k-points of its own for the field's response): 29 s on 16 vCPUs (Intel Xeon).", "pydefect, finite-size charge corrections, 65 runs: 1 to 4 s each on 4 vCPUs, summing to 2.6 min.", "Its runs, timed or not, include those on the perfect crystal, and the semilocal search for the defect's structures."]}}